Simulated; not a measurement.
{"formula": "C10H18O10Sr", "space_group": "P-1", "property": "electric field gradients and quadrupole couplings", "method": {"name": "r²SCAN+rVV10", "program": "dft", "known_error": "In our tests on 74 crystals, 83 quadrupole couplings of various elements lay typically 10% from the measured ones, and within 25% four times in five, though small ones can be far off."}, "notes": ["The gradients are for atoms at rest. Vzz is the tensor's principal value of largest size. A coupling is the size of eQVzz/h, for the isotope's tabulated quadrupole moment Q (Stone, IAEA, INDC(NDS)-0833, 2021). A site's number counts its element's sites in the structure's order.", "Our tests had no ²H. Where water or a CH₃, NH₃ or NH₄ group turns, a measured coupling is an average, and can be far smaller.", "The remaining notes are on the crystal's structure and ground state.", "The gap in r²SCAN+rVV10 is typically 20 to 30% too narrow, by our tests."], "caution": "Some of these results are doubtful; see the notes after them.", "values": {"sites": {"Sr": {"Vzz_1e21_V_per_m2": -4.09, "asymmetry": 0.46, "isotope": "87Sr", "quadrupole_coupling_size_MHz": 30.1, "highest_NQR_line_MHz": 4.94}, "H1": {"Vzz_1e21_V_per_m2": 3.74, "asymmetry": 0.12, "isotope": "2H", "quadrupole_coupling_size_MHz": 0.259, "highest_NQR_line_MHz": 0.202}, "H2": {"Vzz_1e21_V_per_m2": 2.65, "asymmetry": 0.05, "isotope": "2H", "quadrupole_coupling_size_MHz": 0.183, "highest_NQR_line_MHz": 0.139}, "H3": {"Vzz_1e21_V_per_m2": 2.76, "asymmetry": 0.03, "isotope": "2H", "quadrupole_coupling_size_MHz": 0.191, "highest_NQR_line_MHz": 0.145}, "H4": {"Vzz_1e21_V_per_m2": 2.77, "asymmetry": 0.02, "isotope": "2H", "quadrupole_coupling_size_MHz": 0.191, "highest_NQR_line_MHz": 0.145}, "H5": {"Vzz_1e21_V_per_m2": 2.71, "asymmetry": 0.02, "isotope": "2H", "quadrupole_coupling_size_MHz": 0.187, "highest_NQR_line_MHz": 0.141}, "H6": {"Vzz_1e21_V_per_m2": 2.71, "asymmetry": 0.04, "isotope": "2H", "quadrupole_coupling_size_MHz": 0.187, "highest_NQR_line_MHz": 0.142}, "H7": {"Vzz_1e21_V_per_m2": 3.72, "asymmetry": 0.13, "isotope": "2H", "quadrupole_coupling_size_MHz": 0.257, "highest_NQR_line_MHz": 0.201}, "H8": {"Vzz_1e21_V_per_m2": 2.74, "asymmetry": 0.04, "isotope": "2H", "quadrupole_coupling_size_MHz": 0.189, "highest_NQR_line_MHz": 0.144}, "H9": {"Vzz_1e21_V_per_m2": 2.45, "asymmetry": 0.1, "isotope": "2H", "quadrupole_coupling_size_MHz": 0.169, "highest_NQR_line_MHz": 0.131}, "H10": {"Vzz_1e21_V_per_m2": 3.5, "asymmetry": 0.1, "isotope": "2H", "quadrupole_coupling_size_MHz": 0.242, "highest_NQR_line_MHz": 0.188}, "H11": {"Vzz_1e21_V_per_m2": 2.71, "asymmetry": 0.02, "isotope": "2H", "quadrupole_coupling_size_MHz": 0.187, "highest_NQR_line_MHz": 0.141}, "H12": {"Vzz_1e21_V_per_m2": 2.07, "asymmetry": 0.13, "isotope": "2H", "quadrupole_coupling_size_MHz": 0.143, "highest_NQR_line_MHz": 0.112}, "H13": {"Vzz_1e21_V_per_m2": 2.77, "asymmetry": 0.03, "isotope": "2H", "quadrupole_coupling_size_MHz": 0.191, "highest_NQR_line_MHz": 0.145}, "H14": {"Vzz_1e21_V_per_m2": 2.59, "asymmetry": 0.03, "isotope": "2H", "quadrupole_coupling_size_MHz": 0.179, "highest_NQR_line_MHz": 0.136}, "H15": {"Vzz_1e21_V_per_m2": 2.75, "asymmetry": 0.03, "isotope": "2H", "quadrupole_coupling_size_MHz": 0.19, "highest_NQR_line_MHz": 0.144}, "H16": {"Vzz_1e21_V_per_m2": 2.67, "asymmetry": 0.02, "isotope": "2H", "quadrupole_coupling_size_MHz": 0.185, "highest_NQR_line_MHz": 0.14}, "H17": {"Vzz_1e21_V_per_m2": 2.79, "asymmetry": 0.04, "isotope": "2H", "quadrupole_coupling_size_MHz": 0.193, "highest_NQR_line_MHz": 0.146}, "H18": {"Vzz_1e21_V_per_m2": 3.17, "asymmetry": 0.09, "isotope": "2H", "quadrupole_coupling_size_MHz": 0.219, "highest_NQR_line_MHz": 0.17}, "C1": {"Vzz_1e21_V_per_m2": 0.51, "asymmetry": 0.72}, "C2": {"Vzz_1e21_V_per_m2": 4.09, "asymmetry": 0.42}, "C3": {"Vzz_1e21_V_per_m2": 0.71, "asymmetry": 0.93}, "C4": {"Vzz_1e21_V_per_m2": -0.99, "asymmetry": 0.81}, "C5": {"Vzz_1e21_V_per_m2": 4.03, "asymmetry": 0.84}, "C6": {"Vzz_1e21_V_per_m2": 0.57, "asymmetry": 0.88}, "C7": {"Vzz_1e21_V_per_m2": 4.14, "asymmetry": 0.36}, "C8": {"Vzz_1e21_V_per_m2": 4.2, "asymmetry": 0.81}, "C9": {"Vzz_1e21_V_per_m2": 0.94, "asymmetry": 0.08}, "C10": {"Vzz_1e21_V_per_m2": 1.02, "asymmetry": 0.98}, "O1": {"Vzz_1e21_V_per_m2": -12.5, "asymmetry": 0.74, "Vzz_axis": "at 87° to its shortest bond (to C)", "isotope": "17O", "quadrupole_coupling_size_MHz": 7.71, "highest_NQR_line_MHz": 2.13}, "O2": {"Vzz_1e21_V_per_m2": -12.4, "asymmetry": 0.62, "Vzz_axis": "at 89° to its shortest bond (to C)", "isotope": "17O", "quadrupole_coupling_size_MHz": 7.68, "highest_NQR_line_MHz": 2.16}, "O3": {"Vzz_1e21_V_per_m2": -13.5, "asymmetry": 0.83, "Vzz_axis": "at 88° to the line to its nearest atom, an H", "isotope": "17O", "quadrupole_coupling_size_MHz": 8.38, "highest_NQR_line_MHz": 2.28}, "O4": {"Vzz_1e21_V_per_m2": -13.7, "asymmetry": 0.27, "Vzz_axis": "at 90° to its shortest bond (to C)", "isotope": "17O", "quadrupole_coupling_size_MHz": 8.5, "highest_NQR_line_MHz": 2.51}, "O5": {"Vzz_1e21_V_per_m2": -14.7, "asymmetry": 0.13, "Vzz_axis": "at 89° to its shortest bond (to C)", "isotope": "17O", "quadrupole_coupling_size_MHz": 9.09, "highest_NQR_line_MHz": 2.72}, "O6": {"Vzz_1e21_V_per_m2": -12.9, "asymmetry": 0.5, "Vzz_axis": "at 89° to its shortest bond (to C)", "isotope": "17O", "quadrupole_coupling_size_MHz": 7.98, "highest_NQR_line_MHz": 2.29}, "O7": {"Vzz_1e21_V_per_m2": 11.9, "asymmetry": 0.19, "Vzz_axis": "at 50° to the line to its nearest atom, an H", "isotope": "17O", "quadrupole_coupling_size_MHz": 7.34, "highest_NQR_line_MHz": 2.18}, "O8": {"Vzz_1e21_V_per_m2": -11.7, "asymmetry": 0.97, "isotope": "17O", "quadrupole_coupling_size_MHz": 7.21, "highest_NQR_line_MHz": 1.92}, "O9": {"Vzz_1e21_V_per_m2": 12.6, "asymmetry": 0.19, "Vzz_axis": "at 44° to the line to its nearest atom, an H", "isotope": "17O", "quadrupole_coupling_size_MHz": 7.82, "highest_NQR_line_MHz": 2.33}, "O10": {"Vzz_1e21_V_per_m2": -12.8, "asymmetry": 0.51, "Vzz_axis": "at 88° to its shortest bond (to C)", "isotope": "17O", "quadrupole_coupling_size_MHz": 7.95, "highest_NQR_line_MHz": 2.28}}}, "structure": {"cell": {"a": 6.958, "b": 10.051, "c": 11.041, "alpha": 111.58, "beta": 98.74, "gamma": 96.46}, "sites": [["Sr", "2i", 0.231, 0.0242, 0.4008], ["H", "2i", -0.0149, 0.0775, 0.8971], ["H", "2i", 0.0576, 0.5314, 0.4065], ["H", "2i", 0.0777, 0.5124, 0.8424], ["H", "2i", 0.1085, 0.4982, 0.0682], ["H", "2i", 0.1634, 0.3452, 0.1986], ["H", "2i", 0.1237, 0.869, 0.7763], ["H", "2i", 0.186, 0.0375, 0.1052], ["H", "2i", 0.1712, 0.7068, 0.6653], ["H", "2i", 0.2384, 0.2923, 0.8918], ["H", "2i", 0.2389, 0.2395, 0.695], ["H", "2i", 0.303, 0.6221, 0.4495], ["H", "2i", 0.3263, 0.3815, 0.6109], ["H", "2i", 0.3632, 0.4855, 0.2321], ["H", "2i", 0.3201, 0.8024, 0.9735], ["H", "2i", 0.3617, 0.6454, 0.8497], ["H", "2i", 0.4629, 0.2001, 0.2494], ["H", "2i", 0.4878, 0.9566, 0.8697], ["H", "2i", 0.471, 0.2478, 0.6904], ["C", "2i", 0.0784, 0.53, 0.1684], ["C", "2i", 0.1119, 0.6944, 0.2285], ["C", "2i", 0.2075, 0.5162, 0.3912], ["C", "2i", 0.2112, 0.4632, 0.2438], ["C", "2i", 0.2612, 0.4092, 0.4502], ["C", "2i", 0.234, 0.8227, 0.7206], ["C", "2i", 0.2473, 0.8875, 0.6167], ["C", "2i", 0.3821, 0.2224, 0.0103], ["C", "2i", 0.4194, 0.7619, 0.9051], ["C", "2i", 0.4306, 0.8409, 0.8115], ["O", "2i", 0.0364, 0.2417, 0.7754], ["O", "2i", 0.0876, 0.8995, 0.5527], ["O", "2i", 0.1473, -0.0245, 0.1507], ["O", "2i", 0.2372, 0.133, -0.0018], ["O", "2i", 0.2577, 0.2811, 0.3839], ["O", "2i", 0.2844, 0.7642, 0.2805], ["O", "2i", 0.3071, 0.4654, 0.5822], ["O", "2i", 0.3379, 0.2441, 0.6418], ["O", "2i", 0.3745, 0.3127, 0.9488], ["O", "2i", 0.4125, 0.925, 0.5943]], "relaxed_in": "r²SCAN+rVV10", "starting_structure": "a measured one from the Crystallography Open Database"}, "ground_state": {"method": "r²SCAN+rVV10", "program": "dft", "energy_above_hull_meV_per_atom": 88, "magnetic_order": "none"}, "notes_on_the_results": {"notes": ["By Löwdin's projections, O3's p orbital along the axis of Vzz holds 1.93 electrons, and the two across it 1.57 each on average; O4's p orbital along the axis of Vzz holds 1.81 electrons, and the two across it 1.49 each on average; O5's p orbital along the axis of Vzz holds 1.82 electrons, and the two across it 1.48 each on average. These counts move charge from anions to cations, so they compare only between sites with like neighbours, and to about 0.03 electron. In our tests such counts followed large changes of a gradient, but not always those of about 10%.", "Where the asymmetry is near 1, Vzz's sign and axis say little.", "The remaining notes are on the crystal's structure and ground state.", "The crystal's relaxation moved far from the starting structure.", "Its volume ends 10% smaller than in the measured structure from which it began. The calculation leaves out thermal and zero-point expansion."]}, "run_times": {"this_property": ["r²SCAN+rVV10 single point with electric field gradients (78 atoms, 60 k-points): 37 s on 16 vCPUs (AMD EPYC).", "r²SCAN+rVV10 single point (78 atoms, 60 k-points): 49 s on 16 vCPUs (AMD EPYC).", "Together these used 23 vCPU-minutes."]}}